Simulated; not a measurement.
{"formula": "Co2MnSn", "space_group": "Fm-3m", "property": "relaxed structure and ground state", "method": {"name": "MS2", "program": "VASP 6.6.1", "in_general": "The crystal is relaxed with density functional theory in VASP, a plane-wave PAW code, using MS2, a meta-GGA functional, with spin. DFT starts from a learned potential's guess (PET-MAD or PET-OMat) where that lies near the starting structure, and from the starting structure too where the guess goes far. A few collinear magnetic orders are tried wherever a moment survives, and the relaxation keeps the starting symmetry unless such an order lowers it. All this is at 0 K, for perfectly ordered crystals, without zero-point energy, spin–orbit coupling, a Hubbard U or long-range dispersion forces. VASP gives the energies, forces and stresses, and our own optimiser moves the atoms and the cell, with the stress corrected for the finite cutoff. In our tests, runs on one structure settled in states up to 0.17 eV per atom apart, and volumes were up to 8% too small.", "caveats": ["In our tests on magnetic metals, MS2's runs in VASP on one structure settled in states up to 0.17 eV per atom apart."]}, "caution": "Some of these results are doubtful; see the notes after them.", "values": {"volume_Å3_per_atom": 12.93, "density_g_per_cm3": 9.36, "formation_energy_eV_per_atom": -0.286, "band_gap_eV": 0.0, "magnetic_order": "ferromagnetic", "net_spin_moment_μB_per_formula_unit": 5.01, "largest_atomic_spin_moment_μB": 3.16}, "structure": {"cell": {"a": 5.914}, "sites": [["Co", "8c", 0.25, 0.25, 0.25], ["Mn", "4a", 0, 0, 0], ["Sn", "4b", 0.5, 0.5, 0.5]], "relaxed_in": "MS2", "starting_structure": "a measured one from the Crystallography Open Database", "before_relaxation": {"space_group": "Fm-3m", "cell": {"a": 6.01}, "sites": [["Co", "8c", 0.25, 0.25, 0.25], ["Mn", "4a", 0, 0, 0], ["Sn", "4b", 0.5, 0.5, 0.5]]}}, "measured": ["Measured at an unlisted temperature: a = 6.010 Å (Monatshefte für Chemie 107, 977, 1976; COD 1525316). The relaxed volume is 4.7% smaller."], "notes_on_the_results": {"notes": ["Relaxed Co₂MnSn: space group Fm-3m, 4 atoms in the primitive cell, 12.93 Å³ per atom, 9.36 g/cm³", "Neighbours: Co has 4 Mn at 2.56 Å, 4 Sn at 2.56 Å and 6 Co at 2.96 Å. Mn has 8 Co at 2.56 Å and 6 Sn at 2.96 Å. Sn has 8 Co at 2.56 Å and 6 Mn at 2.96 Å.", "Formation energy: −0.286 eV per atom, from ferromagnetic fcc Co (space group Fm-3m, not its usual form), antiferromagnetic distorted δ-Mn (space group I4/mmm, not its usual form) and white Sn (space group I4_1/amd; MS2 puts this form 101 meV per atom lower than grey Sn).", "Magnetism: ferromagnetic, with a net moment of 5.01 μB per formula unit (μ₀M = 1.128 T). The moments within atomic spheres, whose radii are about 0.4 of each atom's shortest bond and so grow with it, are Co 1.00, Mn 3.16, Sn −0.04 μB.", "This is the lowest state found from eight collinear starts. On the structure relaxed from parallel spins, rougher runs with fewer k-points give the states these energies in meV per Co or Mn atom, by the share of pairs that are opposed: parallel, 0; 1/4 of Co–Mn at 2.57 Å and 1/3 of Co–Co at 2.97 Å (1.2 μB on Co), +98; 1/4 of Co–Mn at 2.57 Å and half of Co–Co at 2.97 Å (1.3 μB on Co), +113; Co opposed to Mn (all of Co–Mn at 2.57 Å and none of Co–Co at 2.97 Å), +304. With each relaxed and with the full k-points, the best other state of short period lies 105 meV per Co or Mn atom higher. An order that turns over less often, as with two layers up and two down, or unevenly, as with one spin in four, lies closer to parallel spins, at +98 meV per Co or Mn atom in the rougher runs, but isn't counted as the best other state. The list leaves out further states, from +166 up.", "By our own fit to the orders' energies, the couplings compete. So a non-collinear order, which this search leaves out, is likely to be lower.", "Band gap (MS2): none, so it is a metal. The density of states at the Fermi level, averaged over about 0.1 eV, is 0.34 per eV per atom. Its spin polarisation is 92%, in favour of the majority spin. It is on the verge of being a half-metal, and isn't counted as one: the minority spin has a gap of 1.51 eV, with the Fermi level within 0.05 eV of its lower edge."]}, "run_times": {"this_calculation": ["VASP, MS2 single point, 9 runs (spin-polarised, light settings): from 2.0 min (4 atoms, 5×5×5 k-mesh) to 2.8 h (8 atoms, 256 k-points) on 4 vCPUs, summing to 10 h.", "VASP, MS2 single point, 2 runs (spin-polarised): 2.0 h (8 atoms, 500 k-points) and 2.4 h (16 atoms, 108 k-points, light settings) on 16 vCPUs (AMD EPYC).", "The learned potential PET-OMat, finite-difference Hessian to precondition DFT's relaxation, 5 runs: from 9 s to 13 s (both of those: 8 atoms) on 4 vCPUs, summing to 58 s.", "VASP, MS2 relaxation, 5 runs (spin-polarised): from 38 min (4 atoms, 7×7×7 k-mesh, 3 steps) to 3.0 h (8 atoms, 200 k-points, 5 steps) on 16 vCPUs (AMD EPYC), summing to 8.7 h.", "VASP, MS2 single point with band energies (4 atoms, 13×13×13 k-mesh, bands at 106 k-points, spin-polarised): 66 min on 16 vCPUs (AMD EPYC).", "Together these used 269 vCPU-hours."]}}